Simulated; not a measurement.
{"material": "Cmcm Hf₃AlN(001) on P6₃/mmc La(0001)", "family": "joints between two conductors", "design": {"substrate": "La", "film": "Hf3AlN", "fit": 1}, "method": "One abrupt interface between two stoichiometric slabs in vacuum, at 0 K, with the film strained to the substrate. Indices are on the axes of each space group's standard setting. Each crystal was relaxed beforehand in r²SCAN+rVV10 in VASP. The learned potential PET-MAD ranked its faces and endings, and with D3 chose the arrangement, and but for magnetic metals and some other magnets set the film's thinning and inner displacements and each slab's far face, which DFT holds as they are. r²SCAN+rVV10 in our DFT code (PAW, 480 eV, dipole correction) relaxed up to 6 Å on each side of the interface, and the same atoms of each slab alone, for up to three pairs of endings. The values are those of the pair with the highest work of separation less the cost of its two cuts, which is the potential's less what the bare slabs gain in DFT.", "check_against_measurements": {"summary": "The works were compared with published values for 30 pairs. The 6 pairs of solid elements, whose values rest on estimated surface energies, were 0.27 J/m² off (root mean square), but the 24 of a metal on a carbide, nitride or boride, mostly measured as liquid drops and then raised by 28% (the median by which the solid metals' calculated surface energies exceed their liquids' measured surface tensions), were 1.3 J/m² too high on average, and their differences hardly beat predicting none (1.15 against 1.26 J/m²). The work functions of 41 faces, nearly all of elements, were 0.31 eV off, and 0.11 eV too low on average. Works between other compounds, and the distance, are unchecked. About a fifth of the library was added after this comparison: most of its magnets, ordered alloys and semimetals, every crystal of over 24 atoms, and those with Pr, Nd or a noble gas.", "properties": {"work of separation": {"bar": "missed, with an error in a change of 1.18 J/m², against a bar of 0.45 and 1.44 for predicting no change", "least_change_taken_as_resolved": "1.45 J/m²"}, "contact potential": {"bar": "missed, with an error in a change of 0.41 eV, against a bar of 0.30 and 0.82 for predicting no change", "least_change_taken_as_resolved": "0.45 eV"}}}, "warnings": ["Nothing tests how far the two crystals would react in time, or whether this interface could be grown. Other faces, endings or oxygen contents can give very different values."], "substrate": {"formula": "La", "space_group": "P6_3/mmc", "lattice_lengths_A": [3.75, 3.75, 11.956], "face": "(0001)", "cells_in_the_ending": 1, "outer_planes_before_relaxing": "La, La at 3.0 Å", "bare_work_function_eV": 3.35}, "film": {"formula": "Hf3AlN", "space_group": "Cmcm", "lattice_lengths_A": [3.295, 11.325, 8.834], "face": "(001)", "cells_in_the_ending": 1, "outer_planes_before_relaxing": "HfAl, Hf at 1.8 Å, N at 2.2 Å, Hf at 2.6 Å", "on_the_relaxed_bare_face": "each element's outermost atom lies at a depth of 0.0 Å for Al, 0.2 Å for Hf and 2.4 Å for N", "note": "The lattice lengths are the unstrained crystal's, and the bare levels the strained film's.", "bare_work_function_eV": 3.97}, "fit": "4 cells of Hf₃AlN(001) on 6 of La(0001), with [100] along [1-100], in 73.1 Å² and 84 atoms; the film is strained by −0.7% and −1.4% in the plane and +1.2% along its normal", "values": {"work_of_separation_J_per_m2": 2.36, "shortest_distance_across_A": 3.05, "contact_potential_eV": 0.62}, "standard_errors": {}, "definitions": {"work_of_separation_J_per_m2": "The energy to part the interface into two relaxed slabs, with the film still strained.", "shortest_distance_across_A": "The shortest distance between an atom of the substrate and one of the film.", "contact_potential_eV": "The film's work function less the substrate's, on the bare faces that join."}, "search": ["the learned potential PET-MAD, with D3's dispersion, relaxed 32 placings of 2 pairs of endings, and has a work of separation of 2.35 J/m² for this one", "La ends, before relaxing and in one cell of its face, in La, La at 3.0 Å", "Hf₃AlN ends, before relaxing and in one cell of its face, in HfAl, Hf at 1.8 Å, N at 2.2 Å, Hf at 2.6 Å"], "other_endings": ["in the same DFT with Hf₃AlN ending in Hf, N at 0.4 Å, Hf at 0.7 Å, HfAl at 2.6 Å, which ranks 0.13 J/m² behind: contact potential +0.36 eV and work of separation 2.24 J/m², with a bare work function of 3.71 eV for Hf₃AlN and N–La nearest across (its joined cell's furthest atom, of La, moved 0.98 Å)"], "bonding": "shortest distance across 3.05 Å (Al–La, the film's atom first); contacts within 1.17 times their covalent radii and 0.7 Å of both atoms' shortest: Al–La 13.7 per nm² at 3.05–3.60 Å, Hf–La 10.9 per nm² at 3.06–3.65 Å", "structure": {"cell_A": [[0.0, 6.496, 0.0], [-11.251, 0.0, 0.0], [0.0, 0.0, 35.84]], "symbols": "La La La La La La La La La La La La La La La La La La La La La La La La Hf N Hf Hf Al Hf N Hf Hf Al Hf N Hf Hf Al Hf N Hf Hf Al Hf N Hf Hf Al Hf N Hf Hf Al Hf N Hf Hf Al Hf N Hf Hf Al Hf N Hf Hf Al Hf N Hf Hf Al Hf N Hf Hf Al Hf N Hf Hf Al", "substrate_atoms": 24, "positions_from_the_learned_potential_A": [[-7.5, 2.16, 6.52], [-7.49, 6.48, 9.29], [-5.75, 1.38, 12.32], [-7.15, 0.82, 15.41], [-9.37, 5.41, 6.52], [-9.36, 3.24, 9.29], [-7.35, 4.57, 12.37], [-9.37, 3.66, 14.94], [-3.75, 2.16, 6.52], [-3.74, 6.48, 9.29], [-1.68, 1.36, 12.21], [-3.85, 0.65, 14.9], [-5.62, 5.41, 6.52], [-5.61, 3.24, 9.29], [-3.64, 4.24, 12.51], [-5.93, 4.08, 15.49], [-11.25, 2.16, 6.52], [-11.24, 6.48, 9.29], [-9.49, 0.95, 12.52], [-0.51, 6.1, 15.48], [-1.87, 5.41, 6.52], [-1.86, 3.24, 9.29], [-0.13, 4.61, 12.19], [-1.51, 2.8, 15.46], [-9.5, 2.63, 29.32], [-5.3, 5.88, 29.18], [-6.79, 4.26, 28.74], [-10.54, 4.26, 26.82], [-8.17, 2.63, 26.84], [-6.81, 4.26, 24.93], [-5.35, 5.88, 24.6], [-9.52, 2.63, 24.25], [-5.79, 2.63, 22.37], [-8.14, 4.26, 22.37], [-9.5, 2.64, 20.46], [-5.35, 5.88, 20.16], [-6.8, 4.24, 19.85], [-10.62, 4.23, 17.99], [-8.05, 2.75, 17.78], [-3.88, 1.01, 29.32], [-10.92, 4.26, 29.18], [-1.16, 2.64, 28.74], [-4.92, 2.63, 26.82], [-2.54, 1.01, 26.84], [-1.19, 2.64, 24.93], [-10.98, 4.26, 24.6], [-3.89, 1.01, 24.25], [-0.15, 1.02, 22.36], [-2.51, 2.64, 22.36], [-3.89, 1.01, 20.47], [-10.97, 4.27, 20.17], [-1.21, 2.64, 19.77], [-4.8, 2.56, 18.0], [-2.43, 0.91, 17.81], [-9.5, 5.88, 29.32], [-5.3, 2.64, 29.18], [-6.79, 1.01, 28.74], [-10.54, 1.01, 26.82], [-8.17, 5.88, 26.84], [-6.81, 1.01, 24.93], [-5.35, 2.63, 24.6], [-9.52, 5.88, 24.25], [-5.79, 5.89, 22.37], [-8.14, 1.01, 22.36], [-9.5, 5.88, 20.46], [-5.34, 2.63, 20.15], [-6.85, 1.0, 19.76], [-10.42, 1.08, 17.99], [-8.15, 5.67, 17.79], [-3.88, 4.26, 29.32], [-10.92, 1.01, 29.18], [-1.16, 5.88, 28.74], [-4.92, 5.88, 26.82], [-2.54, 4.26, 26.84], [-1.19, 5.88, 24.93], [-10.98, 1.01, 24.6], [-3.89, 4.26, 24.25], [-0.16, 4.26, 22.37], [-2.51, 5.88, 22.37], [-3.88, 4.26, 20.47], [-10.96, 1.03, 20.15], [-1.17, 5.9, 19.85], [-4.97, 5.93, 17.99], [-2.54, 4.45, 17.83]], "relaxed_positions_A": [[-7.5, 2.16, 6.52], [-7.49, 6.48, 9.29], [-5.65, 1.3, 12.22], [-7.21, 0.72, 15.46], [-9.37, 5.41, 6.52], [-9.36, 3.24, 9.29], [-7.38, 4.51, 12.3], [-9.37, 3.62, 14.95], [-3.75, 2.16, 6.52], [-3.74, 6.48, 9.29], [-1.7, 1.2, 12.2], [-3.85, 0.54, 14.97], [-5.62, 5.41, 6.52], [-5.61, 3.24, 9.29], [-3.71, 4.31, 12.29], [-5.99, 3.93, 15.63], [-11.25, 2.16, 6.52], [-11.24, 6.48, 9.29], [-9.41, 1.05, 12.29], [-0.48, 6.08, 15.57], [-1.87, 5.41, 6.52], [-1.86, 3.24, 9.29], [-0.09, 4.47, 12.23], [-1.55, 2.84, 15.46], [-9.49, 2.61, 29.38], [-5.28, 5.86, 29.24], [-6.77, 4.23, 28.8], [-10.53, 4.23, 26.89], [-8.15, 2.61, 26.9], [-6.8, 4.23, 24.99], [-5.34, 5.86, 24.66], [-9.5, 2.61, 24.31], [-5.8, 2.61, 22.43], [-8.14, 4.23, 22.43], [-9.51, 2.62, 20.51], [-5.35, 5.85, 20.21], [-6.79, 4.22, 19.89], [-10.6, 4.18, 18.02], [-8.07, 2.7, 17.86], [-3.86, 0.98, 29.38], [-10.91, 4.23, 29.24], [-1.15, 2.61, 28.8], [-4.9, 2.61, 26.89], [-2.53, 0.98, 26.9], [-1.17, 2.61, 24.99], [-10.96, 4.23, 24.66], [-3.88, 0.99, 24.31], [-0.16, 0.99, 22.43], [-2.5, 2.61, 22.42], [-3.88, 0.98, 20.52], [-10.97, 4.24, 20.21], [-1.22, 2.61, 19.83], [-4.77, 2.54, 18.07], [-2.42, 0.9, 17.86], [-9.49, 5.85, 29.38], [-5.28, 2.61, 29.24], [-6.77, 0.99, 28.8], [-10.53, 0.99, 26.89], [-8.15, 5.86, 26.9], [-6.8, 0.99, 24.99], [-5.34, 2.61, 24.66], [-9.5, 5.86, 24.31], [-5.8, 5.85, 22.42], [-8.13, 0.99, 22.41], [-9.5, 5.86, 20.53], [-5.34, 2.6, 20.22], [-6.86, 0.98, 19.81], [-10.42, 1.06, 18.04], [-8.17, 5.67, 17.9], [-3.86, 4.23, 29.38], [-10.91, 0.99, 29.24], [-1.15, 5.86, 28.8], [-4.9, 5.86, 26.89], [-2.53, 4.23, 26.9], [-1.17, 5.86, 24.99], [-10.96, 0.98, 24.66], [-3.88, 4.23, 24.31], [-0.17, 4.24, 22.43], [-2.51, 5.86, 22.43], [-3.87, 4.24, 20.53], [-10.96, 0.99, 20.21], [-1.17, 5.87, 19.89], [-4.95, 5.93, 18.01], [-2.54, 4.41, 17.9]], "largest_force_eV_per_A": 0.062}, "run_times": ["structure search with the learned potential PET-MAD and D3 (84 atoms): 152 s on 16 vCPUs (AMD EPYC).", "r²SCAN+rVV10 relaxation of a slab in our DFT code, 4 runs (24 to 84 atoms): 180 to 4,154 s each on 16 vCPUs (AMD EPYC, Intel Xeon).", "r²SCAN+rVV10 single point of a slab in our DFT code, 3 runs (24 to 84 atoms): 129 to 2,539 s each on 16 vCPUs (AMD EPYC, Intel Xeon).", "r²SCAN+rVV10 relaxation of a slab in our DFT code, 2 runs (60 atoms): 120 to 180 s each on 16 vCPUs (Intel Xeon).", "r²SCAN+rVV10 single point of a slab in our DFT code, 2 runs (60 atoms): 174 to 304 s each on 16 vCPUs (Intel Xeon)."]}